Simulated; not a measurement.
{"film": "amorphous In–Al oxide (In:Al = 2:1)", "defect": "one added H", "series": "Added H atoms in amorphous In–Al oxide (In:Al = 2:1), from site to site", "method": "Plane-wave PAW DFT in our DFT code, at the one k-point (¼, ¼, ¼) and at the film's own fixed lattice. r²SCAN found the structures, with the middle of a smooth cutoff at 330 eV in the searches and then at 540 eV. HSE06, DD-PBE0 and HISS are single points at those structures, at 510 eV. DD-PBE0 has 1/ε∞ = 0.284 of exact exchange, by the film's calculated ε∞, and HISS is a double range-separated hybrid. An even number of electrons was relaxed without spin, and then tested for a lower magnetic state in r²SCAN, but in the hybrids only at saddles with a narrow gap. \"HSE06, relaxed\" is no single point, but has each structure converged again in HSE06. At each charge DFT relaxed starting structures about the site, and for a full shell that stayed there a learned potential proposed more. The lowest form at the site was taken, which needn't be the lowest in the cell. Where hops were searched, it then settled, step by step, into any lower minimum that it reaches with its electrons kept, either over less than 0.2 eV or, if that minimum is no hop away, by a way no higher than its lowest hop. Values are for the settled form unless they say otherwise. H was searched throughout one sphere, of radius 3.5 Å about an O, so its forms lie at different places. At +1 it's a hydroxyl. At −1 it was searched as H⁻ on metal, and separately as a hydroxyl beside two electrons that metals trap within 4.2 Å of the H, and a level takes the lower of those in each method unless it says otherwise. That second search mostly began by drawing two metals together as the O between them made way, or by making room for a lone pair on any Sn, Sb or Ge. It had no learned potential, hops or settling, so how fast its form arises is unknown, and charge 0 wasn't started from it. A formation energy has the Fermi level at the conduction edge, counts O from ½O₂ and H from ½H₂ at rest, and has Kumagai and Oba's correction for a charge's images. A level (q/q′) is the Fermi level at which those charges tie. Levels are counted from the same method's conduction edge in the perfect cell, with its atoms at rest, so a negative one is in the gap and a positive one in the band. That edge is at Γ, from a 2×2×2 mesh. Electrons that spread over more than a quarter of the atoms are the band's, and give no value. Atoms' shares and charges, lengths and harmonic wavenumbers are r²SCAN's. A free energy adds the ideal gas and three modes for each atom that comes or goes, and no other change in the film's vibrations or edges. To see whether the glass itself had relaxed, each full shell's form was undone, with any missing O put back in the best of up to 25 holes. A form one hop away wasn't, and may include such a gain. It's the end of one of the lowest few hops, and others may end lower. A metal counts as bonded to O and to H within 2.65 and 2.45 Å for In and 2.35 and 2.2 Å for Al. A bond to O is broken or made if it passes that by 0.15 Å on both sides. Coordinates are in Å from the O, the vacant site, the H or the middle of two H.", "film's_making": "The film is modelled by 6 cubic and periodic cells of 150 atoms, with no surface and no hydrogen of their own. They're fully oxidised (In at +3, Al at +3), so no cation dopes them, and they have no carriers. A learned potential cooled each from a melt, at 30 K/ps from 1,900 to 700 K, at no pressure. Its cations began mixed at random, and cells so small can't show whether they would separate. r²SCAN relaxed the cells to zero pressure, though a cube keeps a shear stress, mostly of 1 to 2 GPa, and aged them: it put a vacancy (neutral, and +2) or a proton at each O, or a hydride beside each metal atom, relaxed, undid that and relaxed again, and kept forms that were over 0.04 eV lower with no O–O or metal–metal bond. A wider search can still find lower ones. A sputtered or ALD film isn't made so, and its structure may differ.", "known_errors": "A random sample of defects was repeated, across some tens of amorphous oxides of In or Sn with various other cations. At the same structures, 34 r²SCAN levels differed in VASP by 0.03 eV, and 70 formation energies by 0.05 (root mean squares; 2 and 4% of the gap). From each method's conduction edge, 136 levels lay on average 0.53 eV higher in r²SCAN than in the RPA with G₀W₀'s edge, and 0.38 higher in HSE06 (20 and 14% of G₀W₀'s gap). DD-PBE0's and HISS's differed from the RPA's by 2 and 4% of it (root mean squares), though their gaps are 19 and 23% wider. None of those was a one-electron level, or that of a hydroxyl's own search. At 16 sites in ten oxides with other cations than In, Ga and Zn, about 50% more starts were added to r²SCAN's search for a hydroxyl at −1. Fourteen kept their energy within 0.05 eV. One came out 0.09 eV higher, and one 0.74 lower, which lowers its level by about a third of r²SCAN's gap. The following tests are of the same methods in amorphous In–Ga–Zn oxides. At 34 sites r²SCAN's search was repeated with twice the effort and another seed. Of their 60 forms, 49 kept their energy within 0.05 eV. Seven came out lower, by up to 0.4 eV (about 30% of r²SCAN's gap), and four higher, by up to 0.75. Forms in five compositions were relaxed again in cells eight times as large, in r²SCAN at the lower cutoff and with no new search. Some bare vacancies then gave their electrons to the band, and fell by 0.4 to 1.5 eV (30% of r²SCAN's gap or more), so the small cell can hold forms that a film wouldn't. They were all three neutral ones whose filled level lay within 0.3 eV of the conduction edge, three of 13 from there to 0.7, and seven of nine at +1 within 0.6, but none of 13 deeper forms. With electrons kept at the defect, 39 levels moved by 0.05 eV (root mean square; 4% of that gap), and 81 formation energies by 0.06, but 20 others, in which more than five atoms move over 0.5 Å, by 0.18 (15%). Those tests were made before the hydroxyl was searched at −1. With about twice the starts its energy stayed within 0.05 eV at 17 of 24 sites, fell at six, by up to 0.3 eV (about 25% of r²SCAN's gap), and rose at one, by 0.4. A site then also starts from the whole cell's other minima, which lowered about one in eight, by a median of 0.3 eV and up to 1.2. Others may be missed by as much. In cells eight times as large, 20 forms with two electrons trapped beside one H were relaxed again too. Five of the nine whose filled level lay over r²SCAN's conduction edge or within 0.3 eV of it gave them to the band, but none of 11 deeper ones. With their electrons kept, their levels moved by 0.05 eV (root mean square; 3% of r²SCAN's gap). With the hydroxyl, 13 r²SCAN levels differed in VASP by 0.02 eV (2% of the gap), and 11 lay on average 0.57 eV over the RPA's, HSE06's 0.36 over, DD-PBE0's 0.04 under and HISS's 0.06 over (19, 12, 1 and 2% of G₀W₀'s gap). The correction for images puts its whole charge at the H, which by a model of two point charges lowers its level by about 0.02 eV.", "lab_check": "Nothing that this method gives for defects in this film has been checked against measurements. Against six measured amorphous oxides with Sn or Mg, HSE06's gaps were on average 31% too narrow, and HISS's and DD-PBE0's 12 and 15% off (root mean squares). What follows is of the same method in oxides of In, Ga and Zn alone. We found no measured thermodynamic level or formation energy of this defect in an amorphous film, so those and their trends with composition are unchecked. r²SCAN and HSE06 make H a shallow donor in crystalline ZnO, In₂O₃ and β-Ga₂O₃, as H or muonium is observed to be, while DD-PBE0 and HISS put its (+1/−1) level 0.3 eV under β-Ga₂O₃'s conduction edge. In dense amorphous InGaZnO₄ each method makes the lowest H⁺ stabler than the lowest H⁻ up to the conduction edge, in all eight cells, and in HSE06 no neutral atom was stable at any of 58 sites, as measured carriers and muons imply. A hydroxyl beside two trapped electrons, which was searched after that check, is stabler than the cell's lowest H⁺ at the edge in one of them in DD-PBE0 and HISS, and in none in r²SCAN or HSE06. With no bar set, H⁻'s filled level there (at the 50 or so sites where it stood out from the valence band) was on average 27% shallower in HSE06 than a measured state that grows with H but may be OH's, and 3 to 6% deeper in HISS and DD-PBE0. Five of hydrogen's harmonic wavenumbers in crystalline ZnO and In₂O₃ were 5.3% from measured ones in r²SCAN (root mean square, with the stretches' anharmonicity taken out), which just misses our bar of 5%. HSE06's gap of amorphous InGaZnO₄ is 21% under measured ones, and DD-PBE0's and HISS's are 8 to 9% over.", "cell": {"atoms": "In40 Al20 O90", "side_Å": 12.34, "film's_density_g/cm³": 5.73}, "site": "cell 6, site 69, an O that was chosen at random, apart from its cell's others", "cell's_gap_eV": {"r²SCAN": 1.68, "HSE06": 2.71, "DD-PBE0": 3.74, "HISS": 3.68, "HSE06, relaxed": 2.76}, "calculated_static_permittivity_in_the_correction": 13.7, "charges": [{"charge": "+1", "starting_structures": "60, of which 18 went to another place or bonding", "hydrogen_is": "a hydroxyl", "hydrogen": [{"nearest_O_Å": 1.006, "next_O_Å": 1.57, "between_those_O_Å": 2.53, "nearest_O's_metals": "In at 2.17 Å (5 O), In at 2.18 Å (6 O), In at 2.41 Å (6 O)", "Bader_charge_e": 0.62}], "from_the_chosen_site_Å": 3.42, "film's_change": {"furthest_move": "In by 1.05 Å", "move_over_0.5_Å": "2 In and 1 O", "bonds_broken": "2 In–O", "bonds_made": "4 In–O"}, "atoms_within_3.5_Å_xyz": "H 0.00 0.00 0.00; O 0.64 0.14 -0.77; O -0.91 -0.74 1.04; In 1.61 -1.79 -0.59; Al 0.13 -1.97 1.78; In -0.82 -0.80 -2.45; O 1.81 -1.39 1.48; In -1.28 1.06 2.19; In 0.60 1.94 -1.99; O -1.35 1.26 -2.40; O 0.70 1.19 2.91; O -2.71 -0.98 -1.50; O 0.47 -2.42 -2.17; In -3.16 -0.83 0.65; O 0.12 -3.31 0.57; O -3.10 1.24 1.01", "H's_wavenumbers_cm⁻¹": [2914, 1204, 944], "formation_energy_eV": {"r²SCAN": -0.9, "HSE06": -0.79, "DD-PBE0": -0.38, "HISS": -0.47, "HSE06, relaxed": -0.73}, "of_which_the_images'_correction_in_r²SCAN_eV": 0.11, "to_add_for_a_free_energy_eV": {"for its H, against 0.05 bar of H₂": {"100 °C": 0.43}}}, {"charge": "0", "searched_without": "any start from the hydroxyl beside trapped electrons, which with one electron may be a form too, and the lowest", "starting_structures": "2, of which 2 gave electrons to the conduction band", "no_form": "r²SCAN found none here, and the hybrids weren't tried."}, {"charge": "−1", "searched_as": "H⁻ on metal", "starting_structures": "45, of which 9 went to another place or bonding and 8 gave electrons to the conduction band", "hydrogen_is": "H on metal", "hydrogen": [{"nearest_O_Å": 2.372, "its_metals": "In at 1.80 Å (4 O), In at 2.02 Å (5 O)", "Bader_charge_e": -0.42}], "from_the_chosen_site_Å": 2.1, "film's_change": {"furthest_move": "O by 0.34 Å", "bonds_broken": "1 In–O"}, "atoms_within_3.5_Å_xyz": "H 0.00 0.00 0.00; In -0.84 -1.09 1.15; In 0.27 -0.58 -1.91; O -1.73 0.06 -1.63; O 1.95 1.26 0.56; O 1.02 -2.09 0.95; O -2.05 0.71 1.47; O 2.22 -0.70 -1.31; In -2.02 1.89 -0.22; O 0.80 1.67 -2.14; In 2.77 -0.92 0.78; O -2.17 -2.23 -0.06; Al 2.14 2.05 -1.01; O -0.44 3.20 0.24; Al 2.05 1.53 2.26", "H's_wavenumbers_cm⁻¹": [1589, 905, 839], "highest_filled_Kohn–Sham_level_with_over_8%_on_H,_where_near_or_over_the_valence_edge_eV": {"r²SCAN": -1.26, "HSE06": -2.05, "DD-PBE0": -3.03, "HISS": -2.83, "HSE06, relaxed": -2.11}, "formation_energy_eV": {"r²SCAN": 1.19, "HSE06": 1.05, "DD-PBE0": 0.6, "HISS": 0.65, "HSE06, relaxed": 1.02}, "of_which_the_images'_correction_in_r²SCAN_eV": 0.11, "a_lower_form_one_hop_away": {"hop": "from H on metal to a hydroxyl", "barrier_in_r²SCAN_eV": 0.72, "formation_energy_eV": {"r²SCAN": 0.69, "HSE06": 0.53, "DD-PBE0": 0.15, "HISS": 0.4, "HSE06, relaxed": 0.5}}, "to_add_for_a_free_energy_eV": {"for its H, against 0.05 bar of H₂": {"100 °C": 0.32}}}, {"charge": "−1", "searched_as": "a hydroxyl beside two trapped electrons", "starting_structures": "81, of which 35 gave electrons to the conduction band, 14 went to another place or bonding and 4 trapped their charge elsewhere in the film. The structure given was relaxed from a minimum of another search in this cell", "hydrogen_is": "a hydroxyl", "hydrogen": [{"nearest_O_Å": 0.976, "next_O_Å": 1.84, "between_those_O_Å": 2.54, "nearest_O's_metals": "In at 2.19 Å (5 O), In at 2.27 Å (6 O), In at 2.31 Å (6 O)", "Bader_charge_e": 0.58}], "trapped_electrons": {"of_the_highest_filled_level": "In with 4 O has 18% (and gains 0.53 e), In with 4 O has 17% (and gains 0.55 e)", "closest_of_those_metals": "In–In at 2.76 Å, against 3.19 in the perfect film"}, "from_the_chosen_site_Å": 3.09, "film's_change": {"furthest_move": "O by 2.23 Å", "move_over_0.5_Å": "3 O and 3 In", "bonds_broken": "5 In–O", "bonds_made": "4 In–O"}, "atoms_within_3.5_Å_xyz": "H 0.00 0.00 0.00; O 0.84 0.28 -0.41; O -0.20 -1.00 1.53; In 1.67 -1.62 0.52; O -1.31 1.27 -1.69; In 1.03 2.27 0.46; Al -2.60 0.34 -0.96; In 0.59 0.88 -2.62; O -2.63 -1.27 -0.20; O 0.98 -2.48 -1.33; O -0.84 2.68 1.18; In -1.59 -2.43 1.21; In -0.66 0.41 3.15; O 1.38 2.62 -1.65", "H's_wavenumbers_cm⁻¹": [3514, 1043, 762], "trapped_electrons'_Kohn–Sham_level_eV": {"r²SCAN": -1.01, "HSE06": -1.66, "DD-PBE0": -2.59, "HISS": -2.27, "HSE06, relaxed": -1.78}, "formation_energy_eV": {"r²SCAN": 0.15, "HSE06": -0.07, "DD-PBE0": -0.5, "HISS": -0.38, "HSE06, relaxed": -0.11}, "of_which_the_images'_correction_in_r²SCAN_eV": 0.06, "relaxed_at_+1,_in_r²SCAN_at_the_lower_cutoff": {"over_the_form_given_at_+1_eV": 0.16, "film's_furthest_atom_from_its_first_place_Å": 0.96}}], "level_(+1/−1)_from_the_conduction_edge_eV": {"r²SCAN": 0.52, "HSE06": 0.36, "DD-PBE0": -0.06, "HISS": 0.04, "HSE06, relaxed": 0.31}, "that_level_with_each_form_at_−1_eV": {"searched as H⁻ on metal": {"r²SCAN": 1.04, "HSE06": 0.92, "DD-PBE0": 0.49, "HISS": 0.56, "HSE06, relaxed": 0.88}, "searched as a hydroxyl beside two trapped electrons": {"r²SCAN": 0.52, "HSE06": 0.36, "DD-PBE0": -0.06, "HISS": 0.04, "HSE06, relaxed": 0.31}}, "that_level_with_the_lower_forms_one_hop_away_eV": {"r²SCAN": 0.52, "HSE06": 0.36, "DD-PBE0": -0.06, "HISS": 0.04, "HSE06, relaxed": 0.31}, "stable_charge_at_the_conduction_edge,_before_any_hop": {"r²SCAN": "+1", "HSE06": "+1", "DD-PBE0": "−1", "HISS": "+1", "HSE06, relaxed": "+1"}, "those_methods_agree_on_it": false, "repeats": [{"method": "Exact exchange with RPA correlation in our DFT code, on r²SCAN's orbitals, with a screening cutoff of 200 eV and at the same k-point and structures. The program warns of so coarse a mesh, but in one InGaZnO₄ cell a 2×2×2 one moved a level and two barriers by under 0.01 eV (about 1% of a barrier). The gap and the edge are G₀W₀'s, on r²SCAN, with a 2×2×2 mesh and a screening cutoff of 100 eV, and the images' correction is r²SCAN's.", "cell's_gap_eV": 3.05, "level_(+1/−1)_with_the_first_form_at_−1,_from_the_conduction_edge_eV": 0.41}], "notes": ["At charge +1, the film doesn't go back once the defect is undone, but in r²SCAN stays 0.10 eV over where it began."], "note_on_the_runs": "A run of rough relaxations has up to four, with the time of all and the steps of the longest.", "run_times": ["rough r²SCAN relaxations of a search, in our DFT code, 57 runs (150 to 151 atoms): 47 to 2,033 s each on 4 vCPUs (AMD EPYC, AMD EPYC 9755, Intel Xeon).", "relaxations with a learned potential, and not DFT, 2 runs (151 atoms): 6 to 12 s each on one shared H100.", "r²SCAN relaxation and single point, in our DFT code, 5 runs (150 to 151 atoms): 147 to 277 s each on 8 vCPUs (AMD EPYC, AMD EPYC 9755, Intel Xeon).", "single points in HSE06, DD-PBE0, HISS, with the search for lower states, in our DFT code, 4 runs (150 to 151 atoms): 33 to 37 s each on one H100.", "HSE06 relaxation and single point, in our DFT code, 4 runs (150 to 151 atoms): 19 to 35 s each on one H100.", "r²SCAN force constants by finite differences, in our DFT code, 3 runs (151 atoms): 164 to 384 s each on 8 vCPUs (AMD EPYC 9755).", "the molecule H₂ in each method, in our DFT code (2 atoms): 43 s on one H200.", "single point with r²SCAN, then GW, in our DFT code (150 atoms): 39 s on one H100.", "single point with r²SCAN, then the RPA, in our DFT code, 2 runs (151 atoms): 66 to 74 s each on one H100.", "single points in r²SCAN, HSE06, DD-PBE0, HISS, with the search for lower states, in our DFT code (150 atoms): 85 s on one H100.", "single points in HSE06, with the search for lower states, in our DFT code (150 atoms): 27 s on one H100."]}